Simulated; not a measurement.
{"title": "Cl• breaking the Ge–Si back bond of (*Ge)(*Si)(*SiCl)GeCl, from the Ge side, on Si₀.₅Ge₀.₅(100)-(2×1), with one Cl on each dimer atom, at site 5", "sort": "a radical's attack on a back bond", "process": "chemical etching, by neutral molecules or atoms in a vacuum, with no ions, light or solvent", "equation": "(*Ge)(*Si)(*SiCl)GeCl + Cl(g) → (*Ge)(*SiCl)GeCl₂ + *Si•", "notation": "A star marks an atom that is bound to the rest of the solid, a dot a dangling bond, and (g) one molecule or atom in the gas.", "surface": "Si₀.₅Ge₀.₅(100)-(2×1), with one Cl on each dimer atom.", "molecules": ["Cl, chlorine atom"], "series": [{"series": "A radical breaks one of a surface atom's bonds (the surface: Si₀.₅Ge₀.₅(100)-(2×1), with one Cl on each dimer atom; the site: 5; the bond: to *Si (a back bond); the atom's end groups: Cl; the atom's bonds to the solid: 3; the atom that the radical attacks: the reacting one)", "what_changes": "the etchant", "here": "Cl"}, {"series": "A radical breaks one of a surface atom's bonds (the etchant: Cl; the surface: Si₀.₅Ge₀.₅(100)-(2×1), with one Cl on each dimer atom; the site: 5; the atom's end groups: Cl; the atom's bonds to the solid: 3; the atom that the radical attacks: the reacting one; the kind of bond: one to the solid)", "what_changes": "the bond", "here": "to *Si (a back bond)"}, {"series": "A radical breaks one of a surface atom's bonds (the etchant: Cl; the atom's end groups: Cl; the atom's bonds to the solid: 3; the atom that the radical attacks: the reacting one; the kind of bond: one to the solid)", "what_changes": "the surface and its site, and where an atom has unlike bonds the one that breaks", "here": "Si₀.₅Ge₀.₅(100)-(2×1), with one Cl on each dimer atom; site 5; (*Ge)(*Si)(*SiCl)GeCl; bond to *Si (a back bond)"}, {"series": "A radical breaks one of a surface atom's bonds (the etchant: Cl; the surface: Si₀.₅Ge₀.₅(100)-(2×1), with one Cl on each dimer atom; the site: 5; the atom's end groups at first: Cl; the atom that the radical attacks: the reacting one; the kind of bond: one to the solid; the earlier steps' gas: Cl₂)", "what_changes": "the number of earlier steps on that atom, and where an atom has unlike bonds the one that breaks", "here": "0, (*Ge)(*Si)(*SiCl)GeCl, bond to *Si (a back bond)"}, {"series": "A radical breaks one of a surface atom's bonds (the etchant: X; the surface: Si₀.₅Ge₀.₅(100)-(2×1), with one X on each dimer atom; the site: atom 54, (*Ge)(*Si)(*SiX)GeX; the bond: to *Si (a back bond); the atom's end groups: X; the atom's bonds to the solid: 3; the atom that the radical attacks: the reacting one)", "what_changes": "the halogen X", "here": "Cl"}], "method": {"slab": "The slab was cut from the bulk crystal, with 7 atomic layers and an H-capped back. The lowest 2 layers and their H are held. For this record DFT relaxed all but the 32 held atoms of the slab's 80 (Ge₂₈Si₂₈H₁₆Cl₈), in a periodic cell of 11.07 by 11.07 Å at 90° (1.22 nm²) that is 27.5 Å high.", "dft": "Plane-wave PAW DFT, with a cutoff of 510 eV (around which the plane waves fade out), a 2×2 mesh of k-points shifted from Γ by 0.5 and 0.5 of a step, Gaussian smearing of 0.01 eV and a dipole correction. Each gas is one molecule in a box, at the same cutoff. Structures were converged on r²SCAN+rVV10's own forces, to 0.03 eV/Å unless a doubt says otherwise, by our optimiser, in which a learned potential only chooses the next point. Each energy is then a single point with a search for lower electronic states, magnetic ones included. The values in HSE06-D3(BJ), rev-vdW-DF2 and RPBE are such single points on r²SCAN+rVV10's structures, and not those methods' own minima or saddles. RPBE has no dispersion term, so can put a state that dispersion binds, as it does a large adsorbed molecule, far too high.", "search": "Paths were searched with the potential PET-MAD (PET-MAD-S 1.6, learned from r²SCAN without spin), with D3(BJ) added. From 1 choice of reacting atoms it relaxed 96 poses with the bonds half made, tried to climb from 6 of them to saddles, and drove the bonds from 10 other starts, and found 8 paths, repeats included. 2 of the lowest paths were then tried in DFT. The record gives one that runs downhill from the gas if there is one, and otherwise the lowest, preferring those without side reactions. Each saddle has a negative curvature in DFT, and was followed down on both sides. A lower path, or another reaction altogether, may exist. Any barrier between the gas and the path's start wasn't searched for in DFT. Beside those counts, a second search from 22 new starts, with another learned potential, offered DFT one further path. Paths that begin after some other reaction were refused. That was so for 2 of the first search's tries, so another reaction may come first. The lowest product was also sought by a second search, from new starts. Products with no other broken bond were also sought from every side of the bond. DFT also relaxed an adsorbed form that an earlier search had met on this surface, for this step or another. That didn't give this record's adsorbed state. In a further try DFT led the etchant to the bond along 5 open lines, which PET-MAD had helped to choose. On a line, one of the etchant's atoms was held near points 0.2 Å apart while the rest relaxed roughly, and was then let go. Saddles were sought freely from the humps of any line that ended as asked. Of 5 starts, 2 gave the step's new bonds with no other change, and 3 took the etchant to another atom or bond. On 2 lines of the former, the saddle that was found led elsewhere. That gave no sound path that is over 0.1 eV lower.", "clusters": "A value “on a cluster” is the slab's in HSE06-D3(BJ), plus the named method's less HSE06-D3(BJ)'s on H19Cl2Ge5Si8, which is cut from each structure around the reacting atoms, with H on its 19 cut bonds. A gas is its own cluster. Those runs are the DFT code's, all-electron and scalar-relativistic, with the functionals in x2c-TZVPPall with added diffuse functions, and with no counterpoise correction. Whatever the cluster leaves out, such as most of a molecule's binding by dispersion, stays the hybrid's. As a test of the cut, the change from r²SCAN+rVV10 to HSE06-D3(BJ) in the barrier differs by 0.06 eV between cluster and slab, or 16% of that value.", "zero_point_terms": "They are harmonic, from the vibrations of 9 atoms at and around the reacting bonds, with all the others held.", "warnings": "The optimiser's points go through the program's interface for dynamics, which can warn of a trajectory's energy whenever the search jumps to an unrelated structure. A real change of electronic state at a given structure shows against its single point, and is then listed as a doubt."}, "known_errors": ["For five abstractions of H from silanes and germane by H or Br atoms in the gas, whose measured activation energies are 0.03 to 0.22 eV, r²SCAN+rVV10 and HSE06-D3(BJ) gave no barrier, and CCSD(T) on r²SCAN+rVV10's paths was 67% too low, so all missed our mark. The highest step of one atom's removal didn't predict the measured activation energies of eight whole etches of Si and SiO₂, and missed our mark. Three of those, all by halogens or their atoms, had a stage for which no path to a stable product was found, and the other five were off by 0.8 eV on average (about 80%).", "In a random 44 steps with a whole barrier, a harder search from another seed moved that by a mean 0.04 eV (3%), and lowered no highest saddle by over 0.05 eV, but in two it found only a barrier 0.3 or 0.5 eV (5 or 48%) higher. Of eight with a partial or stray path, it lowered one by 1.05 eV (75% of those barriers' mean). Of 11 with no barrier, it gave a saddle in one. ", "Energies are electronic ones, extrapolated to no smearing, with no zero-point, thermal or entropy terms and no spin–orbit coupling. They hold for this slab and coverage, and the slab's size wasn't varied for this case.", "A radical's barrier depends on the side from which it comes, and even a harder search can miss the best side. "], "doubts": ["Semilocal DFT spreads an unpaired electron too widely, which usually lowers a radical's barriers, and can remove them.", "Spin–orbit coupling is left out. It lowers a free halogen atom more than a bound one, so energies from the gas are too low, slightly for Cl and most for I.", "The alloy is one random arrangement, with each layer half Ge and every dimer Si–Ge, whereas Ge gathers at a real face.", "Some of these results are doubtful; see the notes after them."], "reacting_bonds": {"mechanism_searched": "The radical binds to the reacting Ge atom, and the bond parts. An attack on the bond's other atom is another step.", "site_and_mechanism": "directly", "bonds_to_form": ["Ge54–Cl81"], "bonds_to_break": ["Ge54–Si43"]}, "outcome": "Two saddles were found on the path.", "values": [{"quantity": "barrier, with further reactions", "definition": "The energy of saddle 2 less that of intermediate 1. It's the path's largest rise from a minimum to a later saddle. Each method takes its own largest such value, among the sound states that it calculated, so in RPBE it's from the path's start to saddle 1. It isn't that of the equation as written, since other bonds have changed too (in intermediate 1, Si35–Si43 parted).", "eV": {"r²SCAN+rVV10": 0.38, "HSE06-D3(BJ)": 0.51, "rev-vdW-DF2": 0.29, "RPBE": 0.31, "ωB97M-V on a cluster": 0.59}, "agreement": "The slab's 3 methods with dispersion span 0.22 eV, or 58% of r²SCAN+rVV10's value.", "zero_point_term_to_add_eV": {"r²SCAN+rVV10": -0.02}}, {"quantity": "saddle's energy from the gas", "definition": "The energy of saddle 1 less that of the reactants apart. It's negative where the saddle lies below the gas's level.", "eV": {"r²SCAN+rVV10": -0.21, "HSE06-D3(BJ)": -0.12, "rev-vdW-DF2": -0.3, "RPBE": 0.19, "ωB97M-V on a cluster": -0.06}, "agreement": "The slab's 3 methods with dispersion agree on the sign, and span 0.18 eV, or 86% of r²SCAN+rVV10's value. RPBE, without dispersion, has the opposite sign to r²SCAN+rVV10.", "zero_point_term_to_add_eV": {"r²SCAN+rVV10": 0.01}}, {"quantity": "reverse barrier, with further reactions", "definition": "The energy of saddle 1 less that of intermediate 1. It's the largest such rise on the way back from the path's end. It isn't that of the equation as written, since other bonds have changed too (in intermediate 1, Si35–Si43 parted).", "eV": {"r²SCAN+rVV10": 1.41, "HSE06-D3(BJ)": 1.46, "rev-vdW-DF2": 1.31, "RPBE": 1.03, "ωB97M-V on a cluster": 1.46}, "agreement": "The slab's 3 methods with dispersion span 0.15 eV, or 11% of r²SCAN+rVV10's value.", "zero_point_term_to_add_eV": {"r²SCAN+rVV10": -0.01}}, {"quantity": "largest rise, with further reactions", "definition": "Each method's own largest rise from one state to a later one, between the reactants and the products, among the states that it calculated. In r²SCAN+rVV10 it's from intermediate 1 to saddle 2. It isn't that of the equation as written, since other bonds have changed too (in intermediate 1, Si35–Si43 parted).", "eV": {"r²SCAN+rVV10": 0.38, "HSE06-D3(BJ)": 0.51, "rev-vdW-DF2": 0.29, "RPBE": 0.31, "ωB97M-V on a cluster": 0.59}, "agreement": "The slab's 3 methods with dispersion span 0.22 eV, or 58% of r²SCAN+rVV10's value.", "zero_point_term_to_add_eV": {"r²SCAN+rVV10": -0.02}}, {"quantity": "adsorption energy", "definition": "The energy of the path's start less that of the reactants apart. It's negative where the gas binds, before it reacts. Only places near the reacting sites were searched.", "eV": {"r²SCAN+rVV10": -0.3, "HSE06-D3(BJ)": -0.22, "rev-vdW-DF2": -0.42, "RPBE": -0.12, "ωB97M-V on a cluster": -0.2}, "agreement": "The slab's 3 methods with dispersion agree on the sign, and span 0.20 eV, or 67% of r²SCAN+rVV10's value. RPBE, without dispersion, has the same sign as r²SCAN+rVV10.", "zero_point_term_to_add_eV": {"r²SCAN+rVV10": 0.01}}, {"quantity": "reaction energy", "definition": "The energy of the path's end less that of the reactants apart. It's negative where the step releases energy. The product is the minimum in which this path ends, and may not be the lowest.", "eV": {"r²SCAN+rVV10": -1.29, "HSE06-D3(BJ)": -1.21, "rev-vdW-DF2": -1.33, "RPBE": -0.6, "ωB97M-V on a cluster": -1.11}, "agreement": "The slab's 3 methods with dispersion agree on the sign, and span 0.12 eV, or 9% of r²SCAN+rVV10's value. RPBE, without dispersion, has the same sign as r²SCAN+rVV10.", "zero_point_term_to_add_eV": {"r²SCAN+rVV10": 0.02}}], "rate_constants": {"about": "log₁₀ of rates in s⁻¹ over one saddle at one site, by harmonic transition-state theory. Each takes its method's energies, and r²SCAN+rVV10's quantum vibrations of the atoms that the zero-point terms cover, with those under 50 cm⁻¹ raised to that. The spread is that of the methods with dispersion. It isn't the whole error, since tunnelling, other paths, anharmonic motion and the other atoms' entropy are left out. None is given where a barrier is too low for the theory, or from a molecule that the method binds by under 3kT. They haven't been checked against measurements, and aren't rates of growth or etching.", "tables": [{"of": "From the gas over saddle 1. It's for a free site and an ideal gas at 1 Torr, and holds while adsorbed molecules mostly desorb again. None is given where they would mostly fill the site.", "rates": [{"celsius": 25, "log10_per_second": {"r²SCAN+rVV10": null, "HSE06-D3(BJ)": null, "rev-vdW-DF2": null, "RPBE": 0.3, "ωB97M-V on a cluster": 4.6}}, {"celsius": 250, "log10_per_second": {"r²SCAN+rVV10": null, "HSE06-D3(BJ)": 4.8, "rev-vdW-DF2": null, "RPBE": 1.8, "ωB97M-V on a cluster": 4.3}}, {"celsius": 600, "log10_per_second": {"r²SCAN+rVV10": null, "HSE06-D3(BJ)": 4.4, "rev-vdW-DF2": null, "RPBE": 2.6, "ωB97M-V on a cluster": 4.1}}]}]}, "notes": ["A separate search over sites and conformers found no product of this equation alone that lies more than 0.05 eV below this path's.", "HSE06-D3(BJ)'s values, and those on a cluster that build on them, are less sure, since the program warned of the path's end (dispersion reference change).", "rev-vdW-DF2's values are less sure, since the program warned of saddle 2 and the path's end (changed spin).", "RPBE's values are less sure, since the program warned of saddle 2 (changed spin)."], "states": {"about": "All of these are r²SCAN+rVV10's, unless a key names another method. An atom's number is its place in the cell, and a bonded neighbour is any atom within about 1.3 times the sum of the covalent radii, which at a saddle can be a mere contact. Energies count from the surface before the step, with any arriving gas far away. An imaginary wavenumber is from DFT's curvature along a direction that the optimiser's model gave, so its size is a lower limit. Bader's charges are left out where their basins were doubtful, and on a slab with covalent bonds between like atoms, where their signs can mislead. Löwdin's are on another scale, and are too positive by the electrons that their orbitals miss, as their mean shows. Atoms' moments are Hirshfeld's. A slab's gap and edges are those of the whole thin slab at its k-points, surface states and underside included, so they aren't the material's own. Those points omit Γ, so they can overstate even the slab's gap, and serve only to compare states. The dipole is the whole cell's, and is positive where its positive end is on top.", "in_order": [{"state": "the surface before the step", "is": "a minimum", "lengths_Å": {"Ge54–Si43": 2.41}, "bonded_neighbours_Å": {"Si43": "Si51 2.35, Si35 2.37, Si34 2.38, Ge54 2.41", "Ge54": "Cl78 2.16, Si43 2.41, Si55 2.47, Ge46 2.44"}, "loewdin_charges_e": {"Si43": 0.01, "Ge54": 0.27, "mean of all atoms": 0.04}, "gap_eV": {"r²SCAN+rVV10": 1.48, "HSE06-D3(BJ)": 1.89}, "band_edges_from_the_vacuum_eV": {"r²SCAN+rVV10": {"highest_filled": -6.31, "lowest_empty": -4.83}, "HSE06-D3(BJ)": {"highest_filled": -6.61, "lowest_empty": -4.71}}, "dipole_e_Å": -0.9}, {"state": "the arriving gas", "is": "an atom of Cl", "bonded_neighbours_Å": {"Cl81": "none"}, "loewdin_charges_e": {"Cl81": 0.01, "mean of all atoms": 0.01}, "moments_muB": {"molecule": 1.0, "Cl81": 1.0}}, {"state": "the path's start", "is": "a minimum", "energy_eV": -0.3, "lengths_Å": {"Ge54–Cl81": 5.83, "Ge54–Si43": 2.41}, "bonded_neighbours_Å": {"Si43": "Si51 2.35, Si35 2.37, Si34 2.38, Ge54 2.41", "Ge54": "Cl78 2.16, Si43 2.41, Si55 2.47, Ge46 2.44", "Cl81": "none"}, "loewdin_charges_e": {"Si43": 0.01, "Ge54": 0.27, "Cl81": -0.17, "mean of all atoms": 0.04}, "moments_muB": {"cell": 1.0, "Cl81": 0.76, "Cl74": 0.14}, "gap_eV": {"r²SCAN+rVV10": 0.26, "HSE06-D3(BJ)": 0.82}, "dipole_e_Å": -1.17}, {"state": "saddle 1", "is": "a saddle", "energy_eV": -0.21, "lengths_Å": {"Ge54–Cl81": 4.86, "Ge54–Si43": 2.4}, "angles_deg": {"Si43–Ge54–Cl81": 75}, "imaginary_wavenumber_per_cm": 49, "bonded_neighbours_Å": {"Si43": "Si51 2.36, Si35 2.38, Si34 2.39, Ge54 2.40", "Ge54": "Cl78 2.16, Si43 2.40, Si55 2.47, Ge46 2.44", "Cl81": "none"}, "loewdin_charges_e": {"Si43": 0.01, "Ge54": 0.27, "Cl81": -0.21, "mean of all atoms": 0.04}, "moments_muB": {"cell": 1.0, "Cl81": 0.71, "Cl74": 0.2}, "gap_eV": {"r²SCAN+rVV10": 0.5, "HSE06-D3(BJ)": 1.12}, "dipole_e_Å": -1.07}, {"state": "intermediate 1", "is": "a minimum", "energy_eV": -1.61, "lengths_Å": {"Ge54–Cl81": 3.39, "Ge54–Si43": 2.42}, "bonded_neighbours_Å": {"Si43": "Cl81 2.11, Si51 2.37, Si34 2.43, Ge54 2.42", "Ge54": "Cl78 2.17, Si43 2.42, Si55 2.45, Ge46 2.45", "Cl81": "Si43 2.11"}, "loewdin_charges_e": {"Si43": 0.28, "Ge54": 0.24, "Cl81": -0.19, "mean of all atoms": 0.04}, "moments_muB": {"cell": 1.0, "Si35": 0.4}, "gap_eV": {"r²SCAN+rVV10": 0.54, "HSE06-D3(BJ)": 0.88}, "dipole_e_Å": -0.98, "other_bonds_since_the_reactants": "Si43–Cl81 formed, and Si35–Si43 parted"}, {"state": "saddle 2", "is": "a saddle", "energy_eV": -1.23, "lengths_Å": {"Ge54–Cl81": 2.35, "Ge54–Si43": 2.72}, "angles_deg": {"Si43–Ge54–Cl81": 64}, "imaginary_wavenumber_per_cm": 45, "bonded_neighbours_Å": {"Si43": "Si51 2.34, Si35 2.37, Si34 2.38, Cl81 2.72", "Ge54": "Cl78 2.20, Cl81 2.35, Ge46 2.45, Si55 2.56", "Cl81": "Ge54 2.35, Si43 2.72"}, "loewdin_charges_e": {"Si43": 0.1, "Ge54": 0.4, "Cl81": -0.23, "mean of all atoms": 0.04}, "moments_muB": {"cell": 1.0, "Si43": 0.26, "Cl81": 0.17}, "gap_eV": {"r²SCAN+rVV10": 0.46, "HSE06-D3(BJ)": 0.77}, "dipole_e_Å": -0.95}, {"state": "the path's end", "is": "a minimum", "energy_eV": -1.29, "lengths_Å": {"Ge54–Cl81": 2.19, "Ge54–Si43": 3.18}, "bonded_neighbours_Å": {"Si43": "Si51 2.34, Si35 2.34, Si34 2.36", "Ge54": "Cl81 2.19, Cl78 2.20, Ge46 2.48, Si55 2.49", "Cl81": "Ge54 2.19"}, "loewdin_charges_e": {"Si43": 0.01, "Ge54": 0.47, "Cl81": -0.19, "mean of all atoms": 0.04}, "moments_muB": {"cell": 1.0, "Si43": 0.44}, "gap_eV": {"r²SCAN+rVV10": 0.68, "HSE06-D3(BJ)": 0.97}, "dipole_e_Å": -0.93}]}, "structures": {"about": "Positions in Å of the reacting groups and the atoms that hold them, with the vacuum along +z. The minima and saddles are r²SCAN+rVV10's. The slab is periodic in its plane, so two bonded atoms may be printed a cell apart.", "the path's start": "Si34 5.54 8.31 12.63; Si35 2.77 11.06 12.37; Si43 4.10 9.77 13.85; Ge46 1.30 6.96 13.92; Si51 5.02 11.51 15.13; Ge54 2.25 8.88 15.10; Si55 0.49 10.61 15.08; Cl78 2.78 8.39 17.14; Cl81 6.48 8.27 19.07", "saddle 1": "Si34 5.54 8.31 12.67; Si35 2.78 11.05 12.38; Si43 4.11 9.78 13.89; Ge46 1.31 6.97 13.92; Si51 4.99 11.58 15.13; Ge54 2.24 8.88 15.11; Si55 0.48 10.62 15.08; Cl78 2.70 8.40 17.17; Cl81 6.05 8.25 18.06", "saddle 2": "Si34 5.55 8.31 12.65; Si35 2.77 11.04 12.38; Si43 4.12 9.78 13.87; Ge46 1.27 6.94 13.93; Si51 5.00 11.53 15.14; Ge54 2.07 8.78 15.34; Si55 0.45 10.74 15.07; Cl78 1.28 8.39 17.36; Cl81 4.22 8.05 15.96", "the path's end": "Si34 5.56 8.31 12.63; Si35 2.78 11.04 12.37; Si43 4.15 9.79 13.80; Ge46 1.26 6.95 13.99; Si51 5.02 11.52 15.12; Ge54 1.77 8.74 15.63; Si55 0.41 10.76 15.11; Cl78 0.50 8.29 17.37; Cl81 3.71 8.43 16.58"}, "notes_on_the_results": {"doubts": ["By intermediate 1, Si35–Si43 parted too. The equation doesn't show that, and the energies include it.", "One of the adsorbed forms that were tried reacted as DFT relaxed it, by this step or another, so there may be a way with no barrier.", "At saddle 1 none of the step's own bonds is clearly forming or breaking: each is either well beyond a bond's length or little changed by the unstable mode, in which Cl81 moves most. So it's either a very loose saddle or that of another motion on the way, such as a group's turning. Values that rest on it are this path's, and a better path may lie lower.", "The program warned of the electronic state or energy of the path's end (changed spin)."]}, "run_times": ["search for the step's paths with the learned potential PET-MAD and D3(BJ) (81 atoms): 870 s on 16 vCPUs (Intel Xeon).", "starts for a second search with the learned potential PET-MAD and D3(BJ) (81 atoms): 93 s on 8 vCPUs (Intel Xeon).", "searches for saddles and their ends with a learned potential, and not DFT (81 atoms): 77 s on one shared H100.", "single points on a second search's paths with the learned potential PET-MAD and D3(BJ) (81 atoms): 33 s on 4 vCPUs (AMD EPYC).", "r²SCAN+rVV10 relaxation, with the learned potential PET-MAD choosing the steps, 8 runs (80 to 81 atoms): 54 to 1,887 s each on 16 vCPUs (AMD EPYC, AMD EPYC 9755, Intel Xeon).", "r²SCAN+rVV10 single point, with a search for lower electronic states, 13 runs (80 to 81 atoms): 100 to 536 s each on 16 vCPUs (AMD EPYC, AMD EPYC 9755, Intel Xeon, Intel Xeon 6975P-C).", "r²SCAN+rVV10 relaxation of a molecule in the DFT code, with the learned potential PET-MAD choosing the steps (1 atoms): 75 s on 8 vCPUs (AMD EPYC).", "r²SCAN+rVV10 single point of a molecule in the DFT code, with a search for lower electronic states (1 atoms): 127 s on 8 vCPUs (AMD EPYC).", "r²SCAN+rVV10 search for saddles and their ends in the DFT code, with the learned potential PET-MAD choosing the steps (81 atoms): 25,314 s on 16 vCPUs (Intel Xeon).", "search for the lowest product with the learned potential PET-MAD and D3(BJ) (81 atoms): 170 s on 16 vCPUs (AMD EPYC).", "first guesses at the step's saddles with the learned potential PET-MAD and D3(BJ) (81 atoms): 117 s on 16 vCPUs (Intel Xeon).", "relaxations with a learned potential, and not DFT (81 atoms): 24 s on one shared H100.", "checks of the proposed structures with the learned potential PET-MAD and D3(BJ) (81 atoms): 30 s on 8 vCPUs (Intel Xeon).", "rev-vdW-DF2 single point of a molecule in the DFT code, with a search for lower electronic states (1 atoms): 102 s on 8 vCPUs (AMD EPYC).", "RPBE single point of a molecule in the DFT code, with a search for lower electronic states (1 atoms): 35 s on 8 vCPUs (AMD EPYC).", "HSE06-D3(BJ) single point of a molecule in the DFT code, with a search for lower electronic states (1 atoms): 33 s on 8 vCPUs (AMD EPYC).", "rev-vdW-DF2 single point, with a search for lower electronic states (80 atoms): 73 s on 16 vCPUs (AMD EPYC).", "RPBE single point, with a search for lower electronic states (80 atoms): 45 s on 16 vCPUs (AMD EPYC).", "HSE06-D3(BJ) single point, with a search for lower electronic states (80 atoms): 18 s on one H200.", "rev-vdW-DF2 single points on 5 structures in the DFT code, with a search for lower electronic states (81 atoms): 1,450 s on 16 vCPUs (Intel Xeon).", "RPBE single points on 5 structures in the DFT code, with a search for lower electronic states (81 atoms): 2,088 s on 16 vCPUs (Intel Xeon).", "HSE06-D3(BJ) single points on 5 structures in the DFT code, with a search for lower electronic states (81 atoms): 129 s on one H100.", "r²SCAN+rVV10 force constants by finite differences in the DFT code, 6 runs (80 to 81 atoms): 498 to 3,276 s each on 16 vCPUs (AMD EPYC, Intel Xeon).", "r²SCAN+rVV10 force constants by finite differences in the DFT code (1 atoms): 80 s on 8 vCPUs (AMD EPYC).", "search for open lines to the bond with the learned potential PET-MAD and D3(BJ) (81 atoms): 343 s on 16 vCPUs (Intel Xeon).", "r²SCAN+rVV10 search for a direct attack in the DFT code, with the learned potential PET-MAD choosing the steps, 5 runs (81 atoms): 1,868 to 9,932 s each on 16 vCPUs (Intel Xeon).", "search for an intact product with the learned potential PET-MAD and D3(BJ) (81 atoms): 272 s on 16 vCPUs (Intel Xeon).", "single points of a molecule or a capped cluster in HSE06-D3(BJ), ωB97M-V, r²SCAN+rVV10, in a triple-zeta basis, in the DFT code, 6 runs (33 to 34 atoms): 61 to 692 s each on 16 vCPUs (AMD EPYC 9755, Intel Xeon, Intel Xeon 6975P-C).", "single points of a molecule or a capped cluster in HSE06-D3(BJ), ωB97M-V, r²SCAN+rVV10, in a triple-zeta basis, in the DFT code (1 atoms): 4 s on 8 vCPUs (AMD EPYC)."]}